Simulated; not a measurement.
{"formula": "BaMnO2", "space_group": "Pnma", "property": "orbital make-up of the electronic states", "method": {"name": "r²SCAN+U (U = 1.7 eV on Mn), with Löwdin's projections of the states", "program": "our DFT code", "known_error": "In our tests on eleven compounds of Cr to Ni, VASP's U, which acts on other orbitals than our DFT code's, gave the d states 1 to 9 points more of the valence edge, in one made the lowest empty state another band's, and moved the d states' centre up by up to 0.4 eV and the anion's p down by up to 0.6 in the five where those were compared, while another choice of orbitals often changes a share by 10 to 60% of itself."}, "notes": ["Our DFT code projects the states on free atoms' orbitals, made orthogonal by Löwdin's method, and our own script averages over energy, so counts and shares are approximate.", "A shell's centre is the mean energy of the middle 80% of its filled states, over all its element's atoms, and its marks are the means around their 10% and 90% points. Its count includes its share of the bonds, so a formally empty shell has one too.", "What a shell has below the lowest energy that is counted, as in the 2s bands of N, O and F, is left out, so its count can be short.", "Energies are from the valence-band top, and states are counted down to −12 eV, or −17 for Ba 5p. A shell may have gaps between its marks, so its centre is a mean and needn't be a level. Weight in a distant band can pull a mark far out, and the centre too.", "The U lowers the filled states of the shell that it acts on and raises the empty ones, so these figures depend on its size.", "The shares of the highest filled and the lowest empty state are means over any states that are degenerate with them. Those within 0.3 eV can differ, since a flatter band nearby can outweigh that state.", "The empty d shell of Ba is projected on for the shares, and not for the counts.", "The d shell of Ba is wide enough to take in part of the neighbours' states, so its weight in the filled states can be too high.", "These states are calculated without spin–orbit coupling, which would split Ba 5p.", "The remaining notes are on the crystal's structure and ground state.", "A real form can lie above another if it is made at high pressure or temperature. DFT can also misrank two forms, as r²SCAN puts rutile above anatase, and hcp Co above bcc.", "In our tests on oxides of divalent Mn or Ni, the gap in r²SCAN with a U was mostly too narrow, by up to 1.8 eV.", "r²SCAN+U can choose the wrong magnetic order, or give one to a crystal that really has none."], "caution": "Some of these results are doubtful; see the notes after them.", "structure": {"cell": {"a": 10.316, "b": 9.456, "c": 11.258}, "sites": [["Ba", "4c", 0.0687, 0.25, 0.3776], ["Ba", "4c", 0.0823, 0.25, 0.866], ["Ba", "8d", 0.2304, 0.0185, 0.1221], ["Mn", "8d", 0.0819, 0.6066, 0.8664], ["Mn", "8d", 0.1061, 0.6114, 0.3645], ["O", "4a", 0, 0, 0], ["O", "4c", 0.0587, 0.25, 0.1451], ["O", "4c", 0.3219, 0.25, 0.7342], ["O", "4c", 0.3513, 0.25, 0.9968], ["O", "8d", 0.0341, 0.0129, 0.7189], ["O", "8d", 0.2387, 0.044, 0.3862]], "relaxed_in": "r²SCAN+U (U = 1.7 eV on Mn)", "starting_structure": "a calculated one from the Materials Project"}, "values": {"filled_shells": {"Ba 5p": {"electrons_per_atom": 5.9, "centre_eV": -12.03, "lower_mark_eV": -12.4, "upper_mark_eV": -11.3}, "Mn 3d": {"electrons_per_atom": 5.2, "centre_eV": -2.88, "lower_mark_eV": -4.6, "upper_mark_eV": -0.6}, "O 2p": {"electrons_per_atom": 5.3, "centre_eV": -2.9, "lower_mark_eV": -4.7, "upper_mark_eV": -1.0}}, "shares_within_0.3_eV_of_the_valence_band_top_percent": {"Mn 3d": 43, "O 2p": 43, "Ba 5d": 5, "the rest": 10}, "shares_within_0.3_eV_of_the_conduction_band_bottom_percent": {"Mn 3d": 19, "Ba 5d": 12, "O 2p": 11, "the rest": 58}, "shares_of_the_highest_filled_state_percent": {"O 2p": 48, "Mn 3d": 41, "Ba 5d": 3, "the rest": 9}, "shares_of_the_lowest_empty_state_percent": {"Mn 3d": 20, "O 2p": 10, "Ba 5d": 8, "the rest": 61}}, "ground_state": {"method": "r²SCAN+U", "program": "our DFT code", "energy_above_hull_meV_per_atom": 8, "magnetic_order": "antiferromagnetic"}, "notes_on_the_results": {"notes": ["The highest energy at which Ba 5p holds most of the states is −11.61 eV, and the next band begins 6.40 eV above that.", "The rest of the states lies in shells that aren't named, such as most elements' outer s, or in no orbital, as between the atoms. At the conduction-band bottom it is so large that the named shells are a poor description. Most metals' empty p shells aren't projected on, so their neighbours' counts and shares take in part of that weight.", "The remaining notes are on the crystal's structure and ground state.", "The crystal lies 8 meV per atom above another structure of this formula, one built by analogy with a form of BaCoO₂, in space group P3_121."]}, "run_times": {"this_property": ["Our DFT code, r²SCAN+U single point with density of states, 2 runs (64 atoms, 3×3×3 k-mesh, 180-point k-mesh for the density of states, spin-polarised): 31 to 39 min each on 16 vCPUs (Intel Xeon).", "Of these, the runs added for the analysis of the shells (methods run: r²SCAN+U) used 8.3 vCPU-hours.", "Of these, the runs added for the analysis of the band edges (methods run: r²SCAN+U) used 10 vCPU-hours.", "A calculation may also rest on runs that weren't added for it."]}}